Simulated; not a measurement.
{"formula": "TlAuBr6", "space_group": "P-1", "property": "Bader charges", "method": {"name": "r²SCAN+rVV10, with Bader's analysis of the density", "program": "our DFT code", "known_error": "In our tests on over 100 crystals, our DFT code's and VASP's mean charges of an element differed by 0.01 e in the median, and by about 0.3 e at most, in perchlorates, where our DFT code's match a calculation with all the electrons."}, "notes": ["A Bader charge is not an oxidation state: in a salt it's usually smaller, and in an alloy it also counts how the atoms share the space.", "Our own script averages the atoms' charges, and gives any maximum of the density on a bond between two like atoms of a non-metal or metalloid to those atoms.", "The values leave out spin–orbit coupling.", "The remaining notes are on the crystal's structure and ground state.", "In our tests on compounds of Rh, Ir, Pd, Pt or Au with oxygen or a halogen, the gap in r²SCAN+rVV10 was typically 30 to 50% narrower than HSE06's, which may itself be too wide."], "values": {"mean_charges_e": {"Tl": 1.1, "Au": 0.54, "Br": -0.27}, "mean_basin_volumes_Å3": {"Tl": 21.7, "Au": 23.9, "Br": 34.8}}, "structure": {"cell": {"a": 5.97, "b": 7.262, "c": 6.633, "alpha": 68.25, "beta": 72.52, "gamma": 81.96}, "sites": [["Tl", "1a", 0, 0, 0], ["Au", "1e", 0.5, 0.5, 0], ["Br", "2i", 0.0884, 0.7963, 0.3695], ["Br", "2i", 0.2632, 0.3807, 0.8298], ["Br", "2i", 0.4373, 0.8372, 0.7535]], "relaxed_in": "r²SCAN+rVV10", "starting_structure": "a calculated one from the Alexandria database"}, "ground_state": {"method": "r²SCAN+rVV10", "program": "our DFT code", "energy_above_hull_meV_per_atom": 33, "magnetic_order": "none"}, "run_times": {"this_property": ["Our DFT code, r²SCAN+rVV10 single point with Bader charges (8 atoms, 168 k-points): 16 s on 16 vCPUs (Intel Xeon)."]}}